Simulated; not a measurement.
{"formula": "PtZnGe", "space_group": "F-43m", "property": "Bader charges", "method": {"name": "r²SCAN, with Bader's analysis of the density", "program": "our DFT code", "known_error": "In our tests on over 100 crystals, our DFT code's and VASP's mean charges of an element differed by 0.01 e in the median, and by about 0.3 e at most, in perchlorates, where our DFT code's match a calculation with all the electrons."}, "notes": ["A Bader charge is not an oxidation state: in a salt it's usually smaller, and in an alloy it also counts how the atoms share the space.", "Our own script averages the atoms' charges, and gives any maximum of the density on a bond between two like atoms of a non-metal or metalloid to those atoms.", "Electrons between the atoms, as in an electride, count as an atom's unless the density has a maximum there.", "The values leave out spin–orbit coupling."], "structure": {"cell": {"a": 5.917}, "sites": [["Pt", "4a", 0, 0, 0], ["Zn", "4c", 0.25, 0.25, 0.25], ["Ge", "4d", 0.75, 0.75, 0.75]], "relaxed_in": "r²SCAN", "starting_structure": "a calculated one from the Alexandria database"}, "values": {"mean_charges_e": {"Pt": -1.11, "Zn": 0.62, "Ge": 0.49}, "mean_basin_volumes_Å3": {"Pt": 22.5, "Zn": 12.8, "Ge": 16.6}}, "ground_state": {"method": "r²SCAN", "program": "our DFT code", "energy_above_hull_meV_per_atom": 31, "magnetic_order": "none"}, "run_times": {"this_property": ["Our DFT code, r²SCAN single point with Bader charges (3 atoms, 16×16×16 k-mesh): 13 s on 4 vCPUs (AMD EPYC)."]}}